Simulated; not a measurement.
{"formula": "Ca7PoBr12", "space_group": "R-3", "property": "orbital make-up of the electronic states", "method": {"name": "r²SCAN+rVV10, with Löwdin's projections of the states", "program": "our DFT code", "known_error": "In our tests on 61 crystals, our DFT code and VASP agreed within 0.05 eV on a centre and 1 point on a share nine times in ten, but another choice of orbitals often changes a share by 10 to 60% of itself, and typically moves a centre by 0.1 eV, or by 0.3 for an early metal's d and 0.7 for a metal's p."}, "notes": ["Our DFT code projects the states on free atoms' orbitals, made orthogonal by Löwdin's method, and our own script averages over energy, so counts and shares are approximate.", "A shell's centre is the mean energy of the middle 80% of its filled states, over all its element's atoms, and its marks are the means around their 10% and 90% points. Its count includes its share of the bonds, so a formally empty shell has one too.", "Energies are from the valence-band top, and states are counted down to −17 eV. A shell may have gaps between its marks, so its centre is a mean and needn't be a level. Weight in a distant band can pull a mark far out, and the centre too.", "The shares of the highest filled and the lowest empty state are means over any states that are degenerate with them. Those within 0.3 eV can differ, since a flatter band nearby can outweigh that state.", "The rest of the states lies in shells that aren't named, such as most elements' outer s, or in no orbital, as between the atoms. Most metals' empty p shells aren't projected on, so their neighbours' counts and shares take in part of that weight.", "The empty d shell of Ca is projected on for the shares, and not for the counts.", "The d shell of Ca is wide enough to take in part of the neighbours' states, so its weight in the filled states can be too high.", "These states are calculated without spin–orbit coupling, which would split Br 4p and Po 6p.", "The remaining notes are on the crystal's structure and ground state.", "Nearly all the compounds of Po from which the hull is built are copies of like elements' compounds, so a missing competing phase is likelier than usual.", "Without spin–orbit coupling, the gap in r²SCAN+rVV10 of a compound of Pb, Bi or Po can be far wider than the real one, as it is in PbTe and Bi₂Te₃.", "With spin–orbit coupling a gap in r²SCAN+rVV10 is usually too narrow, so it needn't be nearer the real one than the gap without."], "values": {"filled_shells": {"Po 6p": {"electrons_per_atom": 5.4, "centre_eV": -0.37, "lower_mark_eV": -2.4, "upper_mark_eV": -0.1}, "Br 4p": {"electrons_per_atom": 5.7, "centre_eV": -2.04, "lower_mark_eV": -2.9, "upper_mark_eV": -1.3}}, "shares_within_0.3_eV_of_the_valence_band_top_percent": {"Po 6p": 66, "Br 4p": 21, "Ca 3d": 11, "the rest": 3}, "shares_within_0.3_eV_of_the_conduction_band_bottom_percent": {"Ca 3d": 87, "Br 4p": 4, "the rest": 9}, "shares_of_the_highest_filled_state_percent": {"Po 6p": 67, "Br 4p": 24, "Ca 3d": 7, "the rest": 2}, "shares_of_the_lowest_empty_state_percent": {"Ca 3d": 87, "Br 4p": 4, "the rest": 9}}, "structure": {"cell": {"a": 15.194, "c": 10.278}, "sites": [["Ca", "3a", 0, 0, 0], ["Ca", "18f", 0.0443, 0.1862, 0.3209], ["Po", "3b", 0, 0, 0.5], ["Br", "18f", 0.0328, 0.5849, 0.1606], ["Br", "18f", 0.0426, 0.17, 0.8339]], "relaxed_in": "r²SCAN+rVV10", "starting_structure": "a guess, made by putting other elements into another crystal's structure, with its cell estimated from like compounds, by learned potentials and a fit to DFT's volumes"}, "ground_state": {"method": "r²SCAN+rVV10", "program": "our DFT code", "energy_above_hull_meV_per_atom": 34, "magnetic_order": "none"}, "run_times": {"this_property": ["Our DFT code, r²SCAN+rVV10 single point with density of states, 2 runs (20 atoms, 3×3×3 k-mesh, 7×7×7 k-mesh for the density of states): 67 to 74 s each on 16 vCPUs (Intel Xeon).", "Of these, the runs added for the analysis of the shells (methods run: r²SCAN+rVV10) used 20 vCPU-minutes.", "Of these, the runs added for the analysis of the band edges (methods run: r²SCAN+rVV10) used 18 vCPU-minutes.", "A calculation may also rest on runs that weren't added for it."]}}